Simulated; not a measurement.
{"formula": "CsFePaN3", "space_group": "P2_1/m", "property": "Bader charges", "method": {"name": "r²SCAN, with Bader's analysis of the density", "program": "our DFT code", "known_error": "In our tests on over 100 crystals, our DFT code's and VASP's mean charges of an element differed by 0.01 e in the median, and by about 0.3 e at most, in perchlorates, where our DFT code's match a calculation with all the electrons."}, "notes": ["Sites are numbered by element in the order of the structure's list, and are given only where an element's atoms differ by 0.05 e or more.", "A Bader charge is not an oxidation state: in a salt it's usually smaller, and in an alloy it also counts how the atoms share the space.", "Our own script averages the atoms' charges, and gives any maximum of the density on a bond between two like atoms of a non-metal or metalloid to those atoms.", "The values leave out spin–orbit coupling.", "The remaining notes are on the crystal's structure and ground state.", "Few compounds of Pa have been made, so a missing competing phase is likelier than usual.", "r²SCAN can choose the wrong magnetic order, or give one to a crystal that really has none."], "caution": "The crystal's structure or ground state is in some doubt; see the notes after the results.", "values": {"mean_charges_e": {"Cs": 0.78, "Fe": 1.16, "Pa": 2.54, "N": -1.49}, "charges_of_unlike_sites_e": {"N1": -1.49, "N2": -1.59, "N3": -1.4}, "mean_basin_volumes_Å3": {"Cs": 36.2, "Fe": 11.4, "Pa": 18.5, "N": 17.0}}, "structure": {"cell": {"a": 8.412, "b": 3.619, "c": 8.595, "beta": 109.73}, "sites": [["Cs", "2e", 0.2077, 0.25, 0.228], ["Fe", "2e", 0.0622, 0.25, 0.6117], ["Pa", "2e", 0.6625, 0.25, 0.149], ["N", "2e", 0.1694, 0.25, 0.8413], ["N", "2e", 0.515, 0.25, 0.8769], ["N", "2e", 0.8756, 0.25, 0.4156]], "relaxed_in": "r²SCAN", "starting_structure": "a calculated one from the Alexandria database"}, "ground_state": {"method": "r²SCAN", "program": "our DFT code", "energy_above_hull_meV_per_atom": 36, "magnetic_order": "antiferromagnetic"}, "notes_on_the_results": {"notes": ["The basins leave out 5% of the cell, where the density is under 0.001 electrons per bohr³.", "The remaining notes are on the crystal's structure and ground state.", "Without a U, the gap in r²SCAN of a compound with moments on an open d shell can be several times too narrow."]}, "run_times": {"this_property": ["Our DFT code, r²SCAN single point with Bader charges (12 atoms, 150 k-points, spin-polarised): 1.9 min on 16 vCPUs (Intel Xeon)."]}}